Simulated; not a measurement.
{"pair": "Sr–Bi", "atomic_numbers": [38, 83], "series": ["Short-range repulsion between Sr and another atom", "Short-range repulsion between Bi and another atom"], "about": "The energy of two neutral atoms as they're pushed together, over that of the separate atoms in the same method. It sets how an ion scatters and slows in plasma etching, sputtering and implantation. Each value is that of the lowest electronic state found with the nuclei at rest. A real collision can be too fast to stay in that state, and can eject electrons, and in a solid the neighbours change the last few eV.", "method": "All-electron calculations in PySCF, spin-unrestricted, with scalar relativity (spin-free X2C), Gaussian nuclei, density fitting and no spin–orbit coupling. The basis is Dyall's uncontracted all-electron triple-zeta one, to which we added even-tempered diffuse functions, and d and f functions in its gaps. It has no counterpoise correction. Of the functionals, r²SCAN is the main one, and only ωB97M-V has a term for dispersion.", "search": "At each distance r²SCAN searched the spins and the numbers of filled σ, π, δ and φ orbitals, in the like double-zeta basis, with real orbitals and the symmetry C2v. It moved one electron at a time, tried the neighbouring distances' configurations and orbitals, and tried opposite spins on the two atoms. The other methods ranked up to twelve of its configurations within 2 eV of its lowest, in that basis. Its own lowest few and each of theirs were then run in the triple-zeta basis, where each method gives its lowest. They all start from r²SCAN's orbitals, so they can miss a state that it puts higher or lacks, as where Hartree–Fock would part the two spins further, or slide into another of the same symmetry. No solution's stability was tested, so one may be a saddle point, and too high. For each free atom, up to eight within 2 eV were run in every method. A d-block atom was also run from every high-spin filling of its s and d orbitals, and of their hybrids. Under about 100 eV, Hartree–Fock then made a like search of its own for the pair, and gives the lower of its two results. MP2 and CCSD(T) weren't run on that search's states.", "correlated_methods": "CCSD(T) is unrestricted MP2 in the triple-zeta basis, plus the difference between CCSD(T) and MP2 in the double-zeta one, without its highest empty orbitals. For the pair it's the lowest over the configurations that are lowest in r²SCAN, ωB97M-V or MP2. A run with an amplitude over 0.6 has broken down, and isn't counted, for the pair or for an atom. CCSD(T) also needs the same Hartree–Fock determinant in both bases. So under 100 eV it isn't given where a jump in the difference between their MP2 correlation energies suggests otherwise, as at about 0.2% of points. MP2 and CCSD(T) correlate the outer 25 of the 121 electrons, and are given only at distances where a gap still lies between those and the rest. In MP2 tests of four heavy pairs that freeze shallow shells, that raised the repulsion by up to 4% at 20 to 110 eV, and by up to 16% at a few eV.", "formulas": "ZBL, Kr–C and Molière aren't calculations of this pair. They're the general screened Coulomb formulas that simulators of sputtering and implantation use, with the last two on Firsov's screening length, as in SDTrimSP's manual (Mutzke et al., report IPP 2019-02).", "numerical_checks": "A sample of 89 pairs was searched again, about twice as widely. Atoms with open d shells are the hardest to search, and there is one such atom in 39 of those pairs, and two in 14. Of the sample's 1845 distances, the second search was over 0.05 eV lower at 5 (at worst by 0.08 eV, for Mg–La at 2.2 Å, or 4% of its energy of 2.11 eV), and the first at 4 (at worst by 0.12 eV, for Br–Zr at 2 Å, or 7.1% of its energy of -1.67 eV). At 24 test geometries of 12 pairs, a much finer grid, exact integrals on the same density, and dropping fewer nearly dependent functions each moved r²SCAN's repulsion by at most 0.004 eV, and at most 0.7%.", "lab_check": "This sort of pair hasn't been checked against measurements, which we have only for pairs of noble gases. Pairs of noble gases missed our check against 26 curves of 14 pairs, which were fitted to the scattering of fast beams between 1954 and 1974, and mostly come from one review (Leonas, Sov. Phys. Usp. 15, 266 (1973)). At the middles of those curves, from 0.4 to 78 eV, r²SCAN's closest approach is off by a mean 5.4% (the mark was 5%, the signed mean is +3.7% and the worst 13%), CCSD(T)'s by 5.4% and the ZBL formula's by 9.7%. In its changes between pairs, of a mean 0.61 Å, r²SCAN is off by 21% (the mark was a third), with the right sign in 219 of the 222 over 0.1 Å.", "doubts": ["All the methods lack spin–orbit coupling, which is strong in Bi. In rough tests of six pairs with W, Pt, Pb or Bi (smeared r²SCAN without spin, in the double-zeta basis), it raised the repulsion by 8 to 48% at 2 to 5 eV, and moved it by up to 5% near 35 eV, and by at most 0.6% over 200 eV. So the last few eV are probably too low, and the free atom's spin needn't be the real one's.", "Some of these results are doubtful; see the notes after them."], "free_atoms_in_r²SCAN": {"Sr": {"spin": 0, "highest_filled_level_eV": -3.58}, "Bi": {"spin": 3, "highest_filled_level_eV": -5.56}}, "energies_eV": [{"distance_Å": 0.35, "r²SCAN": 10674.1, "LDA": 10647.1, "PBE0": 10668.1, "ωB97M-V": 10674.2, "Hartree–Fock": 10695.4, "ZBL": 11466.5, "Kr–C": 10192.8, "Molière": 11715.1}, {"distance_Å": 0.4, "r²SCAN": 7368.2, "LDA": 7345.6, "PBE0": 7363.1, "ωB97M-V": 7368.5, "Hartree–Fock": 7385.2, "ZBL": 7873.4, "Kr–C": 6923.6, "Molière": 8325.1}, {"distance_Å": 0.45, "r²SCAN": 5172.9, "LDA": 5154.7, "PBE0": 5168.8, "ωB97M-V": 5173.4, "Hartree–Fock": 5185.1, "MP2": 5179.2, "CCSD(T)": 5180.3, "ZBL": 5560.1, "Kr–C": 4831.8, "Molière": 6039.1}, {"distance_Å": 0.5, "r²SCAN": 3704.9, "LDA": 3690.6, "PBE0": 3701.8, "ωB97M-V": 3705.7, "Hartree–Fock": 3715.0, "MP2": 3709.0, "CCSD(T)": 3710.0, "ZBL": 4016.6, "Kr–C": 3448.1, "Molière": 4447.7}, {"distance_Å": 0.6, "r²SCAN": 2046.8, "LDA": 2035.7, "PBE0": 2044.5, "ωB97M-V": 2047.2, "Hartree–Fock": 2055.3, "MP2": 2048.7, "CCSD(T)": 2049.9, "ZBL": 2209.4, "Kr–C": 1851.6, "Molière": 2491.6}, {"distance_Å": 0.7, "r²SCAN": 1211.9, "LDA": 1202.9, "PBE0": 1210.3, "ωB97M-V": 1212.5, "Hartree–Fock": 1220.5, "MP2": 1214.4, "CCSD(T)": 1215.4, "ZBL": 1281.3, "Kr–C": 1048.5, "Molière": 1438.6}, {"distance_Å": 0.8, "r²SCAN": 738.1, "LDA": 730.9, "PBE0": 736.9, "ωB97M-V": 738.8, "Hartree–Fock": 745.7, "MP2": 740.2, "CCSD(T)": 741.3, "ZBL": 772.9, "Kr–C": 616.7, "Molière": 848.4}, {"distance_Å": 0.9, "r²SCAN": 460.1, "LDA": 454.5, "PBE0": 459.2, "ωB97M-V": 460.7, "Hartree–Fock": 466.4, "MP2": 461.6, "CCSD(T)": 462.5, "ZBL": 481.1, "Kr–C": 372.7, "Molière": 508.4}, {"distance_Å": 1.0, "r²SCAN": 296.2, "LDA": 291.7, "PBE0": 295.6, "ωB97M-V": 296.8, "Hartree–Fock": 301.8, "MP2": 297.3, "CCSD(T)": 298.2, "ZBL": 307.5, "Kr–C": 229.8, "Molière": 308.5}, {"distance_Å": 1.1, "r²SCAN": 196.9, "LDA": 193.1, "PBE0": 196.4, "ωB97M-V": 197.5, "Hartree–Fock": 202.0, "MP2": 197.7, "CCSD(T)": 198.6, "ZBL": 201.1, "Kr–C": 143.8, "Molière": 189.1}, {"distance_Å": 1.2, "r²SCAN": 134.1, "LDA": 130.9, "PBE0": 133.8, "ωB97M-V": 134.7, "Hartree–Fock": 138.9, "MP2": 134.9, "CCSD(T)": 135.7, "ZBL": 134.3, "Kr–C": 91.0, "Molière": 116.9}, {"distance_Å": 1.3, "r²SCAN": 92.84, "LDA": 89.87, "PBE0": 92.59, "ωB97M-V": 93.34, "Hartree–Fock": 97.01, "MP2": 93.29, "CCSD(T)": 94.06, "ZBL": 91.44, "Kr–C": 58.1, "Molière": 72.73}, {"distance_Å": 1.4, "r²SCAN": 64.55, "LDA": 61.9, "PBE0": 64.34, "ωB97M-V": 65.01, "Hartree–Fock": 68.46, "MP2": 64.98, "CCSD(T)": 65.69, "ZBL": 63.31, "Kr–C": 37.37, "Molière": 45.53}, {"distance_Å": 1.5, "r²SCAN": 44.99, "LDA": 42.67, "PBE0": 44.86, "ωB97M-V": 45.45, "Hartree–Fock": 48.65, "MP2": 45.45, "CCSD(T)": 46.08, "ZBL": 44.52, "Kr–C": 24.17, "Molière": 28.65}, {"distance_Å": 1.6, "r²SCAN": 31.39, "LDA": 29.36, "PBE0": 31.33, "ωB97M-V": 31.85, "Hartree–Fock": 34.8, "MP2": 31.87, "CCSD(T)": 32.42, "ZBL": 31.75, "Kr–C": 15.72, "Molière": 18.11}, {"distance_Å": 1.8, "r²SCAN": 15.24, "LDA": 13.66, "PBE0": 15.26, "ωB97M-V": 15.68, "Hartree–Fock": 18.2, "MP2": 15.75, "CCSD(T)": 16.17, "ZBL": 16.73, "Kr–C": 6.722, "Molière": 7.317}, {"distance_Å": 2.0, "r²SCAN": 7.076, "LDA": 5.863, "PBE0": 7.201, "ωB97M-V": 7.582, "Hartree–Fock": 9.84, "MP2": 7.724, "CCSD(T)": 8.032, "ZBL": 9.168, "Kr–C": 2.913, "Molière": 2.994}, {"distance_Å": 2.2, "r²SCAN": 2.863, "LDA": 1.915, "PBE0": 3.039, "ωB97M-V": 3.387, "Hartree–Fock": 5.503, "MP2": 3.54, "CCSD(T)": 3.814, "ZBL": 5.171, "Kr–C": 1.275, "Molière": 1.237}, {"distance_Å": 2.4, "r²SCAN": 0.802, "LDA": 0.034, "PBE0": 0.996, "ωB97M-V": 1.299, "Hartree–Fock": 2.951, "MP2": 1.509, "CCSD(T)": 1.672, "ZBL": 2.981, "Kr–C": 0.563, "Molière": 0.515}, {"distance_Å": 2.6, "r²SCAN": -0.318, "LDA": -1.035, "PBE0": -0.171, "ωB97M-V": 0.132, "Hartree–Fock": 1.339, "MP2": 0.571, "CCSD(T)": 0.442, "ZBL": 1.747, "Kr–C": 0.25, "Molière": 0.216}, {"distance_Å": 2.8, "r²SCAN": -0.922, "LDA": -1.534, "PBE0": -0.762, "ωB97M-V": -0.464, "Hartree–Fock": 0.523, "MP2": -0.056, "CCSD(T)": -0.212, "ZBL": 1.036, "Kr–C": 0.112, "Molière": 0.091}], "closest_approach": {"about": "The turning point of a head-on collision with that energy in the centre-of-mass frame, by interpolating each method's energies.", "values": [{"energy_eV": 1, "distance_Å": {"r²SCAN": 2.374, "LDA": 2.282, "PBE0": 2.399, "ωB97M-V": 2.441, "Hartree–Fock": 2.666, "MP2": 2.499, "CCSD(T)": 2.496, "ZBL": 2.814, "Kr–C": 2.259, "Molière": 2.248}, "formulas'_errors_in_%_of_r²SCAN's_distance": {"ZBL": 18.5, "Kr–C": -4.8, "Molière": -5.3}, "of_the_methods_but_Hartree–Fock": {"spread_in_%_of_r²SCAN's_distance": 9.1, "against_ZBL": "all stop the atoms closer together"}}, {"energy_eV": 3, "distance_Å": {"r²SCAN": 2.191, "LDA": 2.129, "PBE0": 2.203, "ωB97M-V": 2.228, "Hartree–Fock": 2.395, "MP2": 2.24, "CCSD(T)": 2.263, "ZBL": 2.398, "Kr–C": 1.993, "Molière": 2.0}, "formulas'_errors_in_%_of_r²SCAN's_distance": {"ZBL": 9.5, "Kr–C": -9.0, "Molière": -8.7}, "of_the_methods_but_Hartree–Fock": {"spread_in_%_of_r²SCAN's_distance": 6.1, "against_ZBL": "all stop the atoms closer together"}}, {"energy_eV": 10, "distance_Å": {"r²SCAN": 1.912, "LDA": 1.877, "PBE0": 1.915, "ωB97M-V": 1.925, "Hartree–Fock": 1.995, "MP2": 1.929, "CCSD(T)": 1.938, "ZBL": 1.97, "Kr–C": 1.706, "Molière": 1.731}, "formulas'_errors_in_%_of_r²SCAN's_distance": {"ZBL": 3.0, "Kr–C": -10.8, "Molière": -9.5}, "of_the_methods_but_Hartree–Fock": {"spread_in_%_of_r²SCAN's_distance": 3.2, "against_ZBL": "all stop the atoms closer together"}}, {"energy_eV": 30, "distance_Å": {"r²SCAN": 1.613, "LDA": 1.594, "PBE0": 1.612, "ωB97M-V": 1.617, "Hartree–Fock": 1.645, "MP2": 1.617, "CCSD(T)": 1.622, "ZBL": 1.617, "Kr–C": 1.45, "Molière": 1.49}, "formulas'_errors_in_%_of_r²SCAN's_distance": {"ZBL": 0.3, "Kr–C": -10.1, "Molière": -7.6}, "of_the_methods_but_Hartree–Fock": {"spread_in_%_of_r²SCAN's_distance": 1.7, "against_ZBL": "they disagree on the sign"}}, {"energy_eV": 100, "distance_Å": {"r²SCAN": 1.28, "LDA": 1.271, "PBE0": 1.279, "ωB97M-V": 1.281, "Hartree–Fock": 1.291, "MP2": 1.281, "CCSD(T)": 1.283, "ZBL": 1.276, "Kr–C": 1.179, "Molière": 1.233}, "formulas'_errors_in_%_of_r²SCAN's_distance": {"ZBL": -0.3, "Kr–C": -7.8, "Molière": -3.7}, "of_the_methods_but_Hartree–Fock": {"spread_in_%_of_r²SCAN's_distance": 0.9, "against_ZBL": "they disagree on the sign"}}, {"energy_eV": 300, "distance_Å": {"r²SCAN": 0.997, "LDA": 0.993, "PBE0": 0.997, "ωB97M-V": 0.997, "Hartree–Fock": 1.001, "MP2": 0.998, "CCSD(T)": 0.999, "ZBL": 1.006, "Kr–C": 0.944, "Molière": 1.006}, "formulas'_errors_in_%_of_r²SCAN's_distance": {"ZBL": 0.9, "Kr–C": -5.3, "Molière": 0.9}, "of_the_methods_but_Hartree–Fock": {"spread_in_%_of_r²SCAN's_distance": 0.5, "against_ZBL": "all stop the atoms closer together"}}, {"energy_eV": 1000, "distance_Å": {"r²SCAN": 0.738, "LDA": 0.737, "PBE0": 0.738, "ωB97M-V": 0.738, "Hartree–Fock": 0.74, "MP2": 0.739, "CCSD(T)": 0.739, "ZBL": 0.748, "Kr–C": 0.709, "Molière": 0.769}, "formulas'_errors_in_%_of_r²SCAN's_distance": {"ZBL": 1.4, "Kr–C": -4.0, "Molière": 4.1}, "of_the_methods_but_Hartree–Fock": {"spread_in_%_of_r²SCAN's_distance": 0.3, "against_ZBL": "all stop the atoms closer together"}}, {"energy_eV": 3000, "distance_Å": {"r²SCAN": 0.534, "LDA": 0.533, "PBE0": 0.534, "ωB97M-V": 0.534, "Hartree–Fock": 0.534, "MP2": 0.534, "CCSD(T)": 0.534, "ZBL": 0.548, "Kr–C": 0.522, "Molière": 0.567}, "formulas'_errors_in_%_of_r²SCAN's_distance": {"ZBL": 2.6, "Kr–C": -2.3, "Molière": 6.3}, "of_the_methods_but_Hartree–Fock": {"spread_in_%_of_r²SCAN's_distance": 0.2, "against_ZBL": "all stop the atoms closer together"}}]}, "momentum_transfer_cross_section": {"about": "The classical scattering integral of 1 − cos θ over the impact area, at that energy in the centre-of-mass frame, by our own quadrature. A calculated curve counts only where it's positive, so the pair's attraction is left out. The nuclear stopping is the energy that the moving atom loses to one at rest, integrated over the impact area, and so is that area times half its loss in a head-on collision. It's for the elements' mean masses, and leaves out electronic stopping.", "values": [{"energy_eV": 100, "area_Å²": {"r²SCAN": 5.98, "LDA": 5.89, "PBE0": 5.96, "ωB97M-V": 5.98, "MP2": 5.98, "CCSD(T)": 6.0, "ZBL": 5.88, "Kr–C": 4.94, "Molière": 5.34}, "formulas'_errors_in_%_of_r²SCAN's_area": {"ZBL": -1.5, "Kr–C": -17.3, "Molière": -10.7}, "nuclear_stopping": {"Sr on Bi": {"energy_in_the_laboratory_eV": 142, "eV_Å²": {"r²SCAN": 353.0, "ZBL": 348.0}}, "Bi on Sr": {"energy_in_the_laboratory_eV": 339, "eV_Å²": {"r²SCAN": 842.0, "ZBL": 829.0}}}}, {"energy_eV": 300, "area_Å²": {"r²SCAN": 3.71, "LDA": 3.68, "PBE0": 3.7, "ωB97M-V": 3.71, "MP2": 3.71, "CCSD(T)": 3.72, "ZBL": 3.72, "Kr–C": 3.25, "Molière": 3.64}, "formulas'_errors_in_%_of_r²SCAN's_area": {"ZBL": 0.3, "Kr–C": -12.2, "Molière": -1.9}, "nuclear_stopping": {"Sr on Bi": {"energy_in_the_laboratory_eV": 426, "eV_Å²": {"r²SCAN": 657.0, "ZBL": 659.0}}, "Bi on Sr": {"energy_in_the_laboratory_eV": 1016, "eV_Å²": {"r²SCAN": 1570.0, "ZBL": 1570.0}}}}, {"energy_eV": 1000, "area_Å²": {"r²SCAN": 2.07, "LDA": 2.06, "PBE0": 2.07, "ωB97M-V": 2.07, "MP2": 2.08, "CCSD(T)": 2.08, "ZBL": 2.12, "Kr–C": 1.9, "Molière": 2.21}, "formulas'_errors_in_%_of_r²SCAN's_area": {"ZBL": 2.2, "Kr–C": -8.5, "Molière": 6.4}, "nuclear_stopping": {"Sr on Bi": {"energy_in_the_laboratory_eV": 1419, "eV_Å²": {"r²SCAN": 1220.0, "ZBL": 1250.0}}, "Bi on Sr": {"energy_in_the_laboratory_eV": 3385, "eV_Å²": {"r²SCAN": 2920.0, "ZBL": 2990.0}}}}, {"energy_eV": 3000, "area_Å²": {"r²SCAN": 1.13, "LDA": 1.13, "PBE0": 1.13, "ωB97M-V": 1.13, "MP2": 1.13, "CCSD(T)": 1.13, "ZBL": 1.18, "Kr–C": 1.06, "Molière": 1.26}, "formulas'_errors_in_%_of_r²SCAN's_area": {"ZBL": 4.2, "Kr–C": -5.8, "Molière": 11.8}, "nuclear_stopping": {"Sr on Bi": {"energy_in_the_laboratory_eV": 4258, "eV_Å²": {"r²SCAN": 2000.0, "ZBL": 2090.0}}, "Bi on Sr": {"energy_in_the_laboratory_eV": 10155, "eV_Å²": {"r²SCAN": 4780.0, "ZBL": 4980.0}}}}]}, "electronic_states": {"about": "In r²SCAN. The screening is the energy as a share of the bare nuclei's repulsion. The spin is the excess of electrons with one spin over those with the other, or 2S. Where S² is well over S(S + 1), the determinant mixes several spin states, and its spin needn't be the true ground state's. Other methods' spins are given where their lowest configuration's differs. A dipole is positive if the second atom's end is. The next configuration's energy is over the lowest's, and is given only where one that was run lies within 1 eV. It has to differ in its numbers of σ, π, δ or φ electrons, or of doubly filled orbitals.", "values": [{"distance_Å": 0.35, "screening": 0.0823, "electrons": "41 σ, 48 π, 24 δ, 8 φ", "spin": 1, "S²": 0.75, "highest_filled_level_eV": -3.88, "dipole_D": -3.29, "starts_tried": 17}, {"distance_Å": 0.4, "screening": 0.0649, "electrons": "42 σ, 49 π, 23 δ, 7 φ", "spin": 3, "S²": 3.77, "highest_filled_level_eV": -2.29, "dipole_D": -2.61, "next_configuration_eV": 0.15, "starts_tried": 24}, {"distance_Å": 0.45, "screening": 0.0513, "electrons": "42 σ, 50 π, 22 δ, 7 φ", "S²": 8.76, "highest_filled_level_eV": -2.34, "dipole_D": -0.52, "spin_in_other_methods": {"Hartree–Fock": 7, "MP2": 7, "CCSD(T)": 7}, "next_configuration_eV": 0.63, "starts_tried": 24}, {"distance_Å": 0.5, "screening": 0.0408, "electrons": "43 σ, 50 π, 22 δ, 6 φ", "S²": 9.65, "highest_filled_level_eV": -3.3, "dipole_D": -1.76, "next_configuration_eV": 0.37, "starts_tried": 30}, {"distance_Å": 0.6, "screening": 0.027, "electrons": "44 σ, 51 π, 22 δ, 4 φ", "spin": 3, "S²": 3.77, "highest_filled_level_eV": -3.67, "dipole_D": -4.01, "next_configuration_eV": 0.55, "starts_tried": 22}, {"distance_Å": 0.7, "screening": 0.0187, "electrons": "44 σ, 52 π, 21 δ, 4 φ", "spin": 1, "S²": 0.75, "highest_filled_level_eV": -4.02, "dipole_D": -4.68, "next_configuration_eV": 0.46, "starts_tried": 18}, {"distance_Å": 0.8, "screening": 0.013, "electrons": "44 σ, 52 π, 21 δ, 4 φ", "spin": 1, "S²": 0.75, "highest_filled_level_eV": -3.27, "dipole_D": -4.22, "starts_tried": 16}, {"distance_Å": 0.9, "screening": 0.00912, "electrons": "44 σ, 52 π, 21 δ, 4 φ", "spin": 1, "S²": 0.75, "highest_filled_level_eV": -3.0, "dipole_D": -4.18, "starts_tried": 14}, {"distance_Å": 1.0, "screening": 0.00652, "electrons": "44 σ, 52 π, 21 δ, 4 φ", "spin": 1, "S²": 0.75, "highest_filled_level_eV": -2.9, "dipole_D": -4.52, "starts_tried": 14}, {"distance_Å": 1.1, "screening": 0.00477, "electrons": "44 σ, 52 π, 21 δ, 4 φ", "spin": 1, "S²": 0.75, "highest_filled_level_eV": -2.8, "dipole_D": -4.98, "next_configuration_eV": 0.87, "starts_tried": 14}, {"distance_Å": 1.2, "screening": 0.00354, "electrons": "44 σ, 52 π, 21 δ, 4 φ", "spin": 1, "S²": 0.75, "highest_filled_level_eV": -2.62, "dipole_D": -5.35, "next_configuration_eV": 0.5, "starts_tried": 14}, {"distance_Å": 1.3, "screening": 0.00266, "electrons": "44 σ, 52 π, 21 δ, 4 φ", "spin": 1, "S²": 0.75, "highest_filled_level_eV": -2.36, "dipole_D": -5.54, "next_configuration_eV": 0.05, "starts_tried": 17}, {"distance_Å": 1.4, "screening": 0.00199, "electrons": "45 σ, 52 π, 20 δ, 4 φ", "spin": 1, "S²": 0.75, "highest_filled_level_eV": -3.4, "dipole_D": -1.81, "next_configuration_eV": 0.41, "starts_tried": 14}, {"distance_Å": 1.5, "screening": 0.00149, "electrons": "45 σ, 52 π, 20 δ, 4 φ", "spin": 1, "S²": 0.75, "highest_filled_level_eV": -3.39, "dipole_D": -1.97, "next_configuration_eV": 0.82, "starts_tried": 14}, {"distance_Å": 1.6, "screening": 0.00111, "electrons": "45 σ, 52 π, 20 δ, 4 φ", "spin": 1, "S²": 0.75, "highest_filled_level_eV": -3.38, "dipole_D": -1.96, "starts_tried": 14}, {"distance_Å": 1.8, "screening": 0.000604, "electrons": "45 σ, 52 π, 20 δ, 4 φ", "spin": 1, "S²": 0.75, "highest_filled_level_eV": -3.4, "dipole_D": -1.81, "starts_tried": 14}, {"distance_Å": 2.0, "screening": 0.000312, "electrons": "45 σ, 52 π, 20 δ, 4 φ", "spin": 1, "S²": 0.76, "highest_filled_level_eV": -3.55, "dipole_D": -3.73, "starts_tried": 14}, {"distance_Å": 2.2, "screening": 0.000139, "electrons": "45 σ, 52 π, 20 δ, 4 φ", "spin": 1, "S²": 0.76, "highest_filled_level_eV": -3.87, "dipole_D": -6.12, "next_configuration_eV": 0.93, "starts_tried": 14}, {"distance_Å": 2.4, "screening": 4.24e-05, "electrons": "45 σ, 52 π, 20 δ, 4 φ", "spin": 1, "S²": 0.76, "highest_filled_level_eV": -3.6, "dipole_D": -7.92, "next_configuration_eV": 0.26, "starts_tried": 18}, {"distance_Å": 2.6, "screening": -1.82e-05, "electrons": "46 σ, 51 π, 20 δ, 4 φ", "spin": 1, "S²": 0.89, "highest_filled_level_eV": -3.7, "dipole_D": -6.42, "next_configuration_eV": 0.25, "starts_tried": 19}, {"distance_Å": 2.8, "screening": -5.69e-05, "electrons": "46 σ, 51 π, 20 δ, 4 φ", "spin": 1, "S²": 0.94, "highest_filled_level_eV": -3.48, "dipole_D": -7.04, "next_configuration_eV": 0.53, "starts_tried": 14}]}, "convergence_with_the_basis": [{"distance_Å": 0.5, "r²SCAN_eV": {"double_zeta": 3740.1, "triple_zeta": 3704.9, "quadruple_zeta": 3699.1}, "triple_over_quadruple_in_%": 0.2}, {"distance_Å": 1.0, "r²SCAN_eV": {"double_zeta": 299.4, "triple_zeta": 296.2, "quadruple_zeta": 295.1}, "triple_over_quadruple_in_%": 0.4}, {"distance_Å": 1.6, "r²SCAN_eV": {"double_zeta": 31.78, "triple_zeta": 31.39, "quadruple_zeta": 31.19}, "triple_over_quadruple_in_%": 0.7}, {"distance_Å": 2.2, "r²SCAN_eV": {"double_zeta": 2.927, "triple_zeta": 2.863, "quadruple_zeta": 2.804}, "triple_over_quadruple_in_%": 2.1}], "against_VASP": {"about": "How close VASP's PAW files can come. These are other runs than those above: r²SCAN without spin and with Fermi smearing of 0.3 eV, for the pair and its atoms, so that both codes treat spin and occupations alike. The values are free energies. VASP had its PBE-made files, a cubic box of 11 Å and the stated cutoff. Its error is against PySCF with all electrons, and includes those of its frozen cores, its overlapping spheres, its cutoff and its box, and that of PySCF's basis. The box's reached 3.5% in tests with Cs, at 3 eV. VASP's error is given as a percentage only where the all-electron repulsion is over 3 eV. A null is a run that didn't converge or finish, as VASP's may not where its spheres overlap far.", "values": [{"distance_Å": 1.1, "all_electrons_eV": 196.0, "VASP_eV": {"Sr_sv and Bi at 400 eV": 95.47, "Sr_sv and Bi_d at 400 eV": 167.5, "Sr_sv_GW and Bi_sv_GW at 900 eV": 225.8}, "error_in_%": {"Sr_sv and Bi at 400 eV": -51.3, "Sr_sv and Bi_d at 400 eV": -14.5, "Sr_sv_GW and Bi_sv_GW at 900 eV": 15.2}}, {"distance_Å": 1.2, "all_electrons_eV": 133.2, "VASP_eV": {"Sr_sv and Bi at 400 eV": 75.1, "Sr_sv and Bi_d at 400 eV": 120.2, "Sr_sv_GW and Bi_sv_GW at 900 eV": 150.9}, "error_in_%": {"Sr_sv and Bi at 400 eV": -43.6, "Sr_sv and Bi_d at 400 eV": -9.7, "Sr_sv_GW and Bi_sv_GW at 900 eV": 13.3}}, {"distance_Å": 1.3, "all_electrons_eV": 91.76, "VASP_eV": {"Sr_sv and Bi at 400 eV": 60.3, "Sr_sv and Bi_d at 400 eV": 87.01, "Sr_sv_GW and Bi_sv_GW at 900 eV": 100.6}, "error_in_%": {"Sr_sv and Bi at 400 eV": -34.3, "Sr_sv and Bi_d at 400 eV": -5.2, "Sr_sv_GW and Bi_sv_GW at 900 eV": 9.6}}, {"distance_Å": 1.4, "all_electrons_eV": 63.62, "VASP_eV": {"Sr_sv and Bi at 400 eV": 48.26, "Sr_sv and Bi_d at 400 eV": 62.52, "Sr_sv_GW and Bi_sv_GW at 900 eV": 67.42}, "error_in_%": {"Sr_sv and Bi at 400 eV": -24.1, "Sr_sv and Bi_d at 400 eV": -1.7, "Sr_sv_GW and Bi_sv_GW at 900 eV": 6.0}}, {"distance_Å": 1.5, "all_electrons_eV": 44.14, "VASP_eV": {"Sr_sv and Bi at 400 eV": 37.59, "Sr_sv and Bi_d at 400 eV": 44.31, "Sr_sv_GW and Bi_sv_GW at 900 eV": 45.56}, "error_in_%": {"Sr_sv and Bi at 400 eV": -14.8, "Sr_sv and Bi_d at 400 eV": 0.4, "Sr_sv_GW and Bi_sv_GW at 900 eV": 3.2}}, {"distance_Å": 1.6, "all_electrons_eV": 30.57, "VASP_eV": {"Sr_sv and Bi at 400 eV": 28.24, "Sr_sv and Bi_d at 400 eV": 30.98, "Sr_sv_GW and Bi_sv_GW at 900 eV": 31.0}, "error_in_%": {"Sr_sv and Bi at 400 eV": -7.6, "Sr_sv and Bi_d at 400 eV": 1.3, "Sr_sv_GW and Bi_sv_GW at 900 eV": 1.4}}, {"distance_Å": 1.8, "all_electrons_eV": 14.41, "VASP_eV": {"Sr_sv and Bi at 400 eV": 14.57, "Sr_sv and Bi_d at 400 eV": 14.69, "Sr_sv_GW and Bi_sv_GW at 900 eV": 14.43}, "error_in_%": {"Sr_sv and Bi at 400 eV": 1.2, "Sr_sv and Bi_d at 400 eV": 1.9, "Sr_sv_GW and Bi_sv_GW at 900 eV": 0.2}}, {"distance_Å": 2.0, "all_electrons_eV": 6.255, "VASP_eV": {"Sr_sv and Bi at 400 eV": 6.642, "Sr_sv and Bi_d at 400 eV": 6.465, "Sr_sv_GW and Bi_sv_GW at 900 eV": 6.308}, "error_in_%": {"Sr_sv and Bi at 400 eV": 6.2, "Sr_sv and Bi_d at 400 eV": 3.3, "Sr_sv_GW and Bi_sv_GW at 900 eV": 0.8}}, {"distance_Å": 2.2, "all_electrons_eV": 2.019, "VASP_eV": {"Sr_sv and Bi at 400 eV": 2.27, "Sr_sv and Bi_d at 400 eV": 2.155, "Sr_sv_GW and Bi_sv_GW at 900 eV": 2.082}}, {"distance_Å": 2.4, "all_electrons_eV": -0.231, "VASP_eV": {"Sr_sv and Bi at 400 eV": -0.082, "Sr_sv and Bi_d at 400 eV": -0.139, "Sr_sv_GW and Bi_sv_GW at 900 eV": -0.165}}]}, "notes_on_the_results": {"doubts": ["At 2.6, 2.8 Å a coupled-cluster amplitude is over 0.25, so one determinant describes the pair poorly, and MP2 and CCSD(T) are less sure there."]}, "run_times": ["a free atom's levels in PySCF, in r²SCAN and then Hartree–Fock, to choose its frozen core, 2 runs (1 atoms): 3 to 11 s each on 16 vCPUs (AMD EPYC, Intel Xeon).", "all-electron runs of a free atom in PySCF: a search of its configurations in r²SCAN, and then LDA, PBE0, ωB97M-V, Hartree–Fock, MP2 and CCSD(T), 2 runs (1 atoms): 34 to 89 s each on 16 vCPUs (AMD EPYC).", "all-electron runs of the pair at each distance in PySCF: a search of its configurations in r²SCAN, and then LDA, PBE0, ωB97M-V, Hartree–Fock, MP2 and CCSD(T) (2 atoms): 8,769 s on 32 vCPUs (AMD EPYC).", "a search of the pair's configurations, in all-electron Hartree–Fock in PySCF (2 atoms): 3,540 s on 32 vCPUs (AMD EPYC).", "all-electron r²SCAN single points without spin in PySCF, of the pair and its atoms (2 atoms): 299 s on 16 vCPUs (AMD EPYC)."]}